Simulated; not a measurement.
{"formula": "Co2Se", "space_group": "Cmcm", "property": "one free layer's structure and bands, and the energy to peel it off the crystal", "method": {"name": "r²SCAN+rVV10", "program": "dft", "known_error": "Layers with moments or a Hubbard U are all but untested against measurement, and in our tests of r²SCAN+rVV10 on others its exfoliation energies lay within the wide scatter of measurements for three crystals and 35% under the one measurement for a fourth, and of gapless layers only graphene has been compared, whose work function it put 0.3 eV too low."}, "notes": ["The layer's values leave out spin–orbit coupling.", "The free layer keeps the order of spins that it has within the crystal, and no other was tried.", "r²SCAN can give a metal moments that the real one lacks, so the layer's may be false, and so may the bands that it has with them.", "The shortest contact between the crystal's layers is Se–Se.", "The layer was relaxed with about 14 Å of vacuum between its images, keeping its symmetry, and wasn't tested for distortions or unstable vibrations. Its cell is converged to about 0.3% by its stress, with any steps made between relaxations in fixed cells.", "The space group and the ground state are the bulk crystal's, as are the sizes of the errors in the later notes, though their warnings about the method hold for the layer too.", "The remaining notes are on the crystal's structure and ground state.", "r²SCAN+rVV10 can give a metal moments that are too large, or that the real one lacks, and can choose the wrong order.", "r²SCAN puts the magnetic metals Cr, Fe and Co too low in energy beside many of their compounds, so this crystal's energy above the hull may be too high."], "caution": "The crystal's structure or ground state is in some doubt; see the notes after the results.", "structure": {"free_layer": {"layer_group_in_its_standard_setting": "pmma", "cell": {"a": 3.553, "b": 3.566, "gamma": 90.0}, "columns": ["element", "x", "y", "height_Å", "moment_within_its_sphere_μB"], "atoms": [["Co", 0.5, 0.25, -0.846, 1.49], ["Co", 0.0, 0.75, -0.755, 1.93], ["Co", 0.0, 0.25, 0.755, 1.93], ["Co", 0.5, 0.75, 0.846, 1.49], ["Se", 0.5, 0.75, -2.384, -0.02], ["Se", 0.5, 0.25, 2.384, -0.02]], "relaxed_in": "r²SCAN+rVV10"}, "bulk_crystal": {"cell": {"a": 3.574, "b": 14.639, "c": 3.586}, "sites": [["Co", "4c", 0, 0.051, 0.25], ["Co", "4c", 0, 0.4429, 0.25], ["Se", "4c", 0, 0.6612, 0.25]], "relaxed_in": "r²SCAN+rVV10", "starting_structure": "a calculated one from the Alexandria database"}}, "values": {"exfoliation_energy_meV_per_Å2": 28.5, "exfoliation_energy_meV_per_atom": 61, "layer_band_gap_eV": 0.0, "layer_states_at_fermi_level_per_eV_per_atom": 0.69, "layer_work_function_eV": 5.14, "layer_magnetic_order": "ferromagnetic", "layer_net_moment_μB_per_formula_unit": 3.22, "layer_thickness_between_outermost_nuclei_Å": 4.77, "layer_strain_when_freed_percent": {"least": -0.6, "greatest": -0.5}, "layer_spacing_in_the_crystal_Å": 7.32, "shortest_contact_between_layers_Å": 3.63}, "ground_state": {"method": "r²SCAN+rVV10", "program": "dft", "energy_above_hull_meV_per_atom": 134, "magnetic_order": "ferromagnetic", "kind_of_order_is_decided_in_this_method": false}, "notes_on_the_results": {"notes": ["The remaining notes are on the crystal's structure and ground state.", "The magnetic order is undecided, since the lowest states are too close to rank with confidence."]}, "run_times": {"this_property": ["r²SCAN+rVV10 single point, 5 runs (6 atoms, spin-polarised): from 17 s (256 k-points, cell with vacuum) to 72 s (2,304 k-points) on 16 vCPUs (AMD EPYC), summing to 3.0 min.", "r²SCAN+rVV10 relaxation in a fixed cell, 4 runs (6 atoms, 256 k-points, spin-polarised, cell with vacuum): from 21 s to 25 s (both of those: 4 steps) on 16 vCPUs (AMD EPYC), summing to 96 s.", "r²SCAN+rVV10 single point with band energies (6 atoms, 256 k-points, bands at 206 k-points, spin-polarised, cell with vacuum): 27 s on 16 vCPUs (AMD EPYC).", "Together these used 81 vCPU-minutes."]}}